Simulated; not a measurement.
{"formula": "CeCoGe", "space_group": "P4/nmm", "property": "magnetic moments under pressure", "method": {"name": "r²SCAN, from cells of slightly less and more volume with the shape and atoms relaxed, at 0 K", "program": "dft", "known_error": "In our tests of r²SCAN on three strongly magnetic metals, the net moment's fall with pressure was within 12% of the measured one in two of them, but three times too small in YFe₂, and in 29 crystals whose d ln m/d ln V was 1 or more, another meta-GGA found no magnetic order in half, and typically differed by a factor of two in the rest."}, "notes": ["The remaining notes are on the crystal's structure and ground state.", "r²SCAN leaves the 4f electron of trivalent Ce at the Fermi level, which can make an insulator a metal. A partly filled 4f shell has several states in r²SCAN, and a calculation can end in one that is up to 0.1 eV per atom above the lowest. r²SCAN puts the magnetic metals Cr, Fe and Co too low in energy beside many of their compounds, so one that has been made can seem unstable, most of all where that element is among its competing phases.", "r²SCAN can give a metal moments that are too large, or that the real one lacks, and can choose the wrong order."], "caution": "The crystal's structure or ground state is in some doubt; see the notes after the results.", "values": {"log_moment_slope_with_log_volume": 1.23, "hydrostatic_bulk_modulus_GPa": 70.6}, "structure": {"origin_choice": 2, "cell": {"a": 4.211, "c": 6.628}, "sites": [["Ce", "2c", 0.25, 0.25, 0.3051], ["Co", "2a", 0.75, 0.25, 0], ["Ge", "2c", 0.25, 0.25, 0.8113]], "relaxed_in": "r²SCAN", "starting_structure": "a measured one from the Crystallography Open Database"}, "ground_state": {"method": "r²SCAN", "program": "dft", "energy_above_hull_meV_per_atom": 9, "magnetic_order": "ferrimagnetic"}, "notes_on_the_results": {"notes": ["With 2% less and more volume (steps of 0.02 in ln V), and the shape and atoms relaxed, in the same magnetic order, the pressure changes by +1.50 and −1.32 GPa, which is a bulk modulus of 70.6 GPa. Each 1% of volume changes a by 0.33% and c by 0.34%.", "The integral of the spin density's size, which is 0.81 μB per atom, changes by −2.45% when squeezed and by +2.46% when stretched, so d ln m/d ln V is 1.23. The net moment changes by −0.039 and +0.043 μB per formula unit.", "The remaining notes are on the crystal's structure and ground state.", "Learned potentials relaxed some other structures of this formula and put them higher, and DFT didn't calculate them, so one may still be lower."]}, "run_times": {"this_property": ["r²SCAN relaxation in a fixed cell, 7 runs (6 atoms, 720 k-points, spin-polarised): from 55 s to 98 s (both of those: 4 steps) on 16 vCPUs (AMD EPYC), summing to 8.6 min."]}}